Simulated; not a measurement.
{"title": "Sn (second layer) + Ge (top layer) → Sn (top layer) + Ge (second layer), on Ge(001)-2×1", "sort": "direct exchange between the top two layers", "process": "epitaxy on Ge from the vapour, or its doping, pretreatment or contamination", "equation": "Sn (second layer) + Ge (top layer) → Sn (top layer) + Ge (second layer)", "surface": "Ge(001)-2×1: rows of dimers, eight to a cell. It is clean.", "series": [{"series": "direct exchange between the top two layers, as the dopant changes (crystal: Ge; face: (001)-2×1; cover: none)", "what_changes": "the dopant", "here": "Sn"}, {"series": "direct exchange between the top two layers, as the crystal changes (dopant: Sn; face: (001)-2×1; cover: none)", "what_changes": "the crystal", "here": "Ge"}, {"series": "direct exchange between the top two layers, as the cover changes (dopant: Sn; crystal: Ge; face: (001)-2×1)", "what_changes": "the cover", "here": "none"}], "method": {"slab": "The slab has 7 atomic layers, and was built at the bulk's r²SCAN+rVV10 lattice constants. Its lowest two layers are held, as is the underside's ending of H. The top's reconstruction and cover were chosen, and weren't tested against others. For this record DFT relaxed all but the 64 held atoms of the slab's 144 (SnGe₁₁₁H₃₂), in a periodic cell of 16.00 by 16.00 Å at 90° (2.56 nm²) that is 22.5 Å high.", "dft": "Plane-wave PAW DFT in our DFT code, with a cutoff of 510 eV (around which the plane waves fade out), the single k-point (0.25, 0.25), Gaussian smearing of 0.02 eV and a dipole correction. Structures were converged on r²SCAN+rVV10's own forces, to 0.03 eV/Å unless a doubt says otherwise, by our optimiser, in which a learned potential only chooses the next point. Each energy is then a single point with a search for lower electronic states, magnetic ones included. The values in HSE06-D3(BJ), rev-vdW-DF2 and RPBE are such single points on r²SCAN+rVV10's structures, and not those methods' own minima or saddles. RPBE has no dispersion term, so can put a state that dispersion binds, as it does a large adsorbed molecule, far too high.", "search": "Paths were searched with the potential PET-MAD (PET-MAD-S 1.6, learned from r²SCAN without spin), with D3(BJ) added. It relaxed 32 chains of images to 2 given ends, and found 30 paths, repeats included. 7 of the lowest paths were then tried in DFT. The record gives one that runs downhill from the gas if there is one, and otherwise the lowest, preferring those without side reactions. Each saddle has a negative curvature in DFT, and was followed down on both sides. A lower path, or another reaction altogether, may exist.", "zero_point_terms": "They are harmonic, from the vibrations of 7 atoms at and around the reacting bonds, with all the others held. Each is for r²SCAN+rVV10's own states, and needn't suit a method whose value is between others.", "warnings": "The optimiser's points go through the program's interface for dynamics, which can warn of a trajectory's energy whenever the search jumps to an unrelated structure. A real change of electronic state at a given structure shows against its single point, and is then listed as a doubt."}, "known_errors": ["This sort of step hasn't been checked against measurements. Where 17 of our saddles' energies from the gas were set against experiments, mostly for small molecules on silicon and metals, r²SCAN+rVV10 was off by 0.38 eV on average (70% of their mean size), and too low in 16. On the same structures the error was 0.30 eV (55%) in rev-vdW-DF2, 0.28 eV (51%) in RPBE.", "In 94 random steps of this kind, a second search with two to four times the tries found a path more than 0.1 eV lower, or one with no barrier, in 6, where barriers averaged 1.0 eV. Six slower ones hadn't ended, and neither search can find a mechanism that wasn't among its routes.", "On our structures, mostly of non-metals, VASP's single points repeated 133 of r²SCAN+rVV10's barriers to 0.008 eV on average (1% of their mean size), and 159 reaction energies to 0.012 eV (1%). A finer k-mesh moved such values by under 0.01 eV on average (under 1%), and by 0.17 eV at most.", "Energies are electronic ones, extrapolated to no smearing, with no zero-point, thermal or entropy terms and no spin–orbit coupling. They hold for this slab and coverage, and the slab's size wasn't varied for this case."], "doubts": ["Some of these results are doubtful; see the notes after them."], "reacting_bonds": {"site_and_mechanism": "the two bonded atoms swap places directly, with no adatom or vacancy to help"}, "outcome": "6 saddles were found on the path.", "values": [{"quantity": "barrier", "definition": "The energy of saddle 5 less that of the surface before the step. It's the path's largest rise from a minimum to a later saddle. In rev-vdW-DF2 and RPBE, another of the path's saddles or minima gives a larger value, which is the one given.", "eV": {"r²SCAN+rVV10": 1.37, "HSE06-D3(BJ)": 1.52, "rev-vdW-DF2": 1.01, "RPBE": 1.02}, "agreement": "The slab's 3 methods with dispersion span 0.51 eV, or 37% of r²SCAN+rVV10's value.", "zero_point_term_to_add_eV": {"r²SCAN+rVV10": -0.02}}, {"quantity": "reverse barrier", "definition": "The energy of saddle 5 less that of the path's end. It's the largest such rise on the way back from the path's end. In rev-vdW-DF2 and RPBE, another of the path's saddles or minima gives a larger value, which is the one given.", "eV": {"r²SCAN+rVV10": 1.59, "HSE06-D3(BJ)": 1.71, "rev-vdW-DF2": 1.22, "RPBE": 1.25}, "agreement": "The slab's 3 methods with dispersion span 0.49 eV, or 31% of r²SCAN+rVV10's value.", "zero_point_term_to_add_eV": {"r²SCAN+rVV10": -0.02}}, {"quantity": "reaction energy", "definition": "The energy of the path's end less that of the surface before the step. It's negative where the step releases energy. The product is the minimum in which this path ends, and may not be the lowest.", "eV": {"r²SCAN+rVV10": -0.22, "HSE06-D3(BJ)": -0.18, "rev-vdW-DF2": -0.21, "RPBE": -0.23}, "agreement": "The slab's 3 methods with dispersion agree on the sign, and span 0.04 eV, or 18% of r²SCAN+rVV10's value. RPBE, without dispersion, has the same sign as r²SCAN+rVV10.", "zero_point_term_to_add_eV": {"r²SCAN+rVV10": 0.0}}, {"quantity": "reaction energy to the lowest product found", "definition": "The same equation's energy, to the lowest product of a separate search over sites and conformers, which was built by rule and relaxed by DFT. No path to that product was calculated. This case's series take this value. In it Sn23 is bonded to Ge19, Ge7 and Ge8; Ge7 is bonded to Ge11, Ge38, Ge39 and Sn23.", "eV": {"r²SCAN+rVV10": -0.29, "HSE06-D3(BJ)": -0.27, "rev-vdW-DF2": -0.29, "RPBE": -0.3}, "agreement": "The slab's 3 methods with dispersion agree on the sign, and span 0.02 eV, or 7% of r²SCAN+rVV10's value. RPBE, without dispersion, has the same sign as r²SCAN+rVV10."}], "rate_constants": {"about": "log₁₀ of rates in s⁻¹ over one saddle at one site, by harmonic transition-state theory. Each takes its method's energies, and r²SCAN+rVV10's quantum vibrations of the atoms that the zero-point terms cover, with those under 50 cm⁻¹ raised to that. The spread is that of the methods with dispersion. It isn't the whole error, since tunnelling, other paths, anharmonic motion and the other atoms' entropy are left out. None is given where a barrier is too low for the theory, or from a molecule that the method binds by under 3kT. They haven't been checked against measurements, and aren't rates of growth or etching.", "tables": [{"of": "From the surface before the step over saddle 5. In RPBE another saddle or minimum gives a larger rise, so there the step is probably slower.", "rates": [{"celsius": 300, "log10_per_second": {"r²SCAN+rVV10": 1.4, "HSE06-D3(BJ)": 0.0, "rev-vdW-DF2": 4.8, "RPBE": 4.9}, "spread_in_decades": 4.8}, {"celsius": 400, "log10_per_second": {"r²SCAN+rVV10": 3.2, "HSE06-D3(BJ)": 2.0, "rev-vdW-DF2": 6.1, "RPBE": 6.2}, "spread_in_decades": 4.1}, {"celsius": 500, "log10_per_second": {"r²SCAN+rVV10": 4.5, "HSE06-D3(BJ)": 3.5, "rev-vdW-DF2": 7.0, "RPBE": 7.1}, "spread_in_decades": 3.5}]}, {"of": "Backwards from the path's end over saddle 5. In RPBE another saddle or minimum gives a larger rise, so there the step is probably slower.", "rates": [{"celsius": 300, "log10_per_second": {"r²SCAN+rVV10": -0.5, "HSE06-D3(BJ)": -1.5, "rev-vdW-DF2": 3.0, "RPBE": 2.9}, "spread_in_decades": 4.5}, {"celsius": 400, "log10_per_second": {"r²SCAN+rVV10": 1.6, "HSE06-D3(BJ)": 0.7, "rev-vdW-DF2": 4.5, "RPBE": 4.5}, "spread_in_decades": 3.8}, {"celsius": 500, "log10_per_second": {"r²SCAN+rVV10": 3.1, "HSE06-D3(BJ)": 2.3, "rev-vdW-DF2": 5.7, "RPBE": 5.7}, "spread_in_decades": 3.4}]}]}, "notes": ["HSE06-D3(BJ)'s values are less sure, since the program warned of saddle 5 (dispersion reference change, gap may close)."], "states": {"about": "All of these are r²SCAN+rVV10's, unless a key names another method. An atom's number is its place in the cell, and a bonded neighbour is any atom within about 1.3 times the sum of the covalent radii, which at a saddle can be a mere contact. Energies count from the surface before the step, with any arriving gas far away. An imaginary wavenumber is from DFT's curvature along a direction that the optimiser's model gave, so its size is a lower limit. Bader's charges are left out where their basins were doubtful, and on a slab with covalent bonds between like atoms, where their signs can mislead. Löwdin's are on another scale, and are too positive by the electrons that their orbitals miss, as their mean shows. Atoms' moments are Hirshfeld's. A slab's gap and edges are those of the whole thin slab at its k-points, surface states and underside included, so they aren't the material's own. Those points omit Γ, so they can overstate even the slab's gap, and serve only to compare states. The dipole is the whole cell's, and is positive where its positive end is on top.", "in_order": [{"state": "the surface before the step", "is": "a minimum", "energy_eV": 0.0, "bonded_neighbours_Å": {"Ge11": "Ge27 2.44, Ge12 2.51, Sn23 2.61", "Sn23": "Ge11 2.61, Ge38 2.63, Ge7 2.68, Ge39 2.68"}, "loewdin_charges_e": {"Ge11": 0.13, "Sn23": 0.24, "mean of all atoms": 0.03}, "gap_eV": {"r²SCAN+rVV10": 0.74, "HSE06-D3(BJ)": 1.09}, "band_edges_from_the_vacuum_eV": {"r²SCAN+rVV10": {"highest_filled": -5.13, "lowest_empty": -4.4}, "HSE06-D3(BJ)": {"highest_filled": -5.22, "lowest_empty": -4.14}}, "dipole_e_Å": -0.09}, {"state": "the path's start", "is": "a minimum", "energy_eV": 0.0}, {"state": "saddle 1", "is": "a saddle", "energy_eV": 0.5, "imaginary_wavenumber_per_cm": 107, "bonded_neighbours_Å": {"Ge11": "Ge27 2.43, Ge12 2.53, Sn23 2.59", "Sn23": "Ge7 2.58, Ge11 2.59, Ge38 2.63, Ge39 2.70"}, "loewdin_charges_e": {"Ge11": 0.14, "Sn23": 0.23, "mean of all atoms": 0.03}, "moments_muB": {"cell": 0.0, "Ge7": -0.36, "Ge8": 0.36}, "gap_eV": {"r²SCAN+rVV10": 0.46, "HSE06-D3(BJ)": 0.77}, "dipole_e_Å": -0.11}, {"state": "intermediate 1", "is": "a minimum", "energy_eV": 0.29}, {"state": "saddle 2", "is": "a saddle", "energy_eV": 1.04, "imaginary_wavenumber_per_cm": 74, "bonded_neighbours_Å": {"Ge11": "Ge27 2.45, Ge12 2.50, Sn23 2.64", "Sn23": "Ge7 2.64, Ge11 2.64, Ge38 2.73"}, "loewdin_charges_e": {"Ge11": 0.12, "Sn23": 0.16, "mean of all atoms": 0.03}, "moments_muB": {"cell": 0.0, "Ge8": 0.33, "Sn23": -0.2}, "gap_eV": {"r²SCAN+rVV10": 0.4, "HSE06-D3(BJ)": 0.65}, "dipole_e_Å": -0.11, "other_bonds_since_the_reactants": "Ge7–Ge39 formed, and Sn23–Ge39 parted"}, {"state": "intermediate 2", "is": "a minimum", "energy_eV": 0.84, "other_bonds_since_the_reactants": "Ge7–Ge39 formed, and Sn23–Ge39 parted"}, {"state": "saddle 3", "is": "a saddle", "energy_eV": 0.91, "imaginary_wavenumber_per_cm": 14, "bonded_neighbours_Å": {"Ge11": "Ge12 2.49, Ge27 2.51, Ge39 2.75, Sn23 2.70", "Sn23": "Ge11 2.70, Ge7 2.70, Ge38 2.80"}, "loewdin_charges_e": {"Ge11": 0.03, "Sn23": 0.15, "mean of all atoms": 0.03}, "gap_eV": {"r²SCAN+rVV10": 0.58, "HSE06-D3(BJ)": 0.81}, "dipole_e_Å": -0.02, "other_bonds_since_the_reactants": "Ge7–Ge39 and Ge11–Ge39 formed, and Sn23–Ge39 parted"}, {"state": "intermediate 3", "is": "a minimum", "energy_eV": 0.91, "other_bonds_since_the_reactants": "Ge11–Ge39 formed, and Sn23–Ge39 parted"}, {"state": "saddle 4", "is": "a saddle", "energy_eV": 1.37, "imaginary_wavenumber_per_cm": 19, "bonded_neighbours_Å": {"Ge11": "Ge39 2.55, Ge38 2.59, Ge27 2.63, Sn23 2.66", "Sn23": "Ge7 2.65, Ge11 2.66"}, "loewdin_charges_e": {"Ge11": -0.06, "Sn23": 0.3, "mean of all atoms": 0.03}, "gap_eV": {"r²SCAN+rVV10": 0.58, "HSE06-D3(BJ)": 0.85}, "dipole_e_Å": 0.04, "other_bonds_since_the_reactants": "Ge11–Ge38 and Ge11–Ge39 formed, and Ge11–Ge12, Sn23–Ge38 and Sn23–Ge39 parted"}, {"state": "intermediate 4", "is": "a minimum", "energy_eV": 1.08, "other_bonds_since_the_reactants": "Ge11–Ge38, Ge11–Ge39 and Ge12–Sn23 formed, and Ge11–Ge12, Sn23–Ge38 and Sn23–Ge39 parted"}, {"state": "saddle 5", "is": "a saddle", "energy_eV": 1.37, "imaginary_wavenumber_per_cm": 84, "bonded_neighbours_Å": {"Ge11": "Ge39 2.46, Ge38 2.49, Ge7 2.86, Ge27 3.04, Sn23 2.65", "Sn23": "Ge11 2.65, Ge12 2.84, Ge7 2.90"}, "loewdin_charges_e": {"Ge11": -0.02, "Sn23": 0.27, "mean of all atoms": 0.03}, "gap_eV": {"r²SCAN+rVV10": 0.35, "HSE06-D3(BJ)": 0.6}, "dipole_e_Å": 0.01, "other_bonds_since_the_reactants": "Ge7–Ge11, Ge11–Ge38, Ge11–Ge39 and Ge12–Sn23 formed, and Ge11–Ge12, Sn23–Ge38 and Sn23–Ge39 parted"}, {"state": "intermediate 5", "is": "a minimum", "energy_eV": -0.02, "bonded_neighbours_Å": {"Ge11": "Ge39 2.45, Ge38 2.48, Ge7 2.52, Sn23 2.71", "Sn23": "Ge12 2.70, Ge27 2.71, Ge11 2.71"}, "loewdin_charges_e": {"Ge11": -0.04, "Sn23": 0.1, "mean of all atoms": 0.03}, "gap_eV": {"r²SCAN+rVV10": 0.65, "HSE06-D3(BJ)": 0.99}, "dipole_e_Å": -0.1, "other_bonds_since_the_reactants": "Ge7–Ge11, Ge11–Ge38, Ge11–Ge39, Ge12–Sn23 and Sn23–Ge27 formed, and Ge7–Sn23, Ge11–Ge12, Ge11–Ge27, Sn23–Ge38 and Sn23–Ge39 parted"}, {"state": "saddle 6", "is": "a saddle", "energy_eV": 0.28, "imaginary_wavenumber_per_cm": 114, "bonded_neighbours_Å": {"Ge11": "Ge39 2.47, Ge38 2.49, Ge7 2.50, Sn23 2.64", "Sn23": "Ge12 2.57, Ge27 2.64, Ge11 2.64"}, "loewdin_charges_e": {"Ge11": -0.03, "Sn23": 0.19, "mean of all atoms": 0.03}, "moments_muB": {"cell": 0.0, "Ge12": -0.44, "Sn23": 0.44}, "gap_eV": {"r²SCAN+rVV10": 0.45, "HSE06-D3(BJ)": 0.75}, "dipole_e_Å": -0.09, "other_bonds_since_the_reactants": "Ge7–Ge11, Ge11–Ge38, Ge11–Ge39, Ge12–Sn23 and Sn23–Ge27 formed, and Ge7–Sn23, Ge11–Ge12, Ge11–Ge27, Sn23–Ge38 and Sn23–Ge39 parted"}, {"state": "the path's end", "is": "a minimum", "energy_eV": -0.22, "bonded_neighbours_Å": {"Ge11": "Ge38 2.48, Ge39 2.49, Ge7 2.51, Sn23 2.62", "Sn23": "Ge27 2.62, Ge11 2.62, Ge12 2.72"}, "loewdin_charges_e": {"Ge11": -0.06, "Sn23": 0.42, "mean of all atoms": 0.03}, "gap_eV": {"r²SCAN+rVV10": 0.75, "HSE06-D3(BJ)": 1.09}, "dipole_e_Å": -0.06, "other_bonds_since_the_reactants": "Ge7–Ge11, Ge11–Ge38, Ge11–Ge39, Ge12–Sn23 and Sn23–Ge27 formed, and Ge7–Sn23, Ge11–Ge12, Ge11–Ge27, Sn23–Ge38 and Sn23–Ge39 parted"}]}, "structures": {"about": "Positions in Å of the reacting groups and the atoms that hold them, with the vacuum along +z. The slab is periodic in its plane, so two bonded atoms may be printed a cell apart. The minima and saddles are r²SCAN+rVV10's.", "the path's start": "Ge7 8.72 3.75 15.91; Ge11 9.06 8.06 15.03; Ge12 11.47 8.04 15.76; Sn23 8.01 5.78 14.32; Ge27 8.12 10.12 14.13; Ge38 5.89 5.99 12.76; Ge39 10.02 6.03 12.56", "saddle 1": "Ge7 9.05 3.84 15.26; Ge11 9.13 8.16 15.10; Ge12 11.55 8.08 15.82; Sn23 7.97 5.99 14.31; Ge27 8.14 10.15 14.11; Ge38 5.86 6.00 12.74; Ge39 10.04 6.06 12.58", "saddle 2": "Ge7 9.01 4.32 14.67; Ge11 9.12 8.08 14.96; Ge12 11.49 8.11 15.74; Sn23 7.26 6.22 15.23; Ge27 8.16 10.18 14.14; Ge38 5.97 6.05 12.83; Ge39 10.17 5.86 12.64", "saddle 3": "Ge7 8.86 4.29 14.84; Ge11 8.71 7.63 14.74; Ge12 11.15 7.90 15.17; Sn23 6.83 5.91 15.61; Ge27 8.12 9.97 14.04; Ge38 6.01 5.99 12.93; Ge39 9.91 6.10 12.79", "saddle 4": "Ge7 8.95 4.02 15.11; Ge11 8.09 7.07 14.12; Ge12 10.93 7.88 15.32; Sn23 7.31 5.74 16.29; Ge27 8.03 9.69 13.99; Ge38 6.06 6.14 12.81; Ge39 9.99 6.14 12.69", "saddle 5": "Ge7 8.81 4.29 15.51; Ge11 8.12 6.61 13.97; Ge12 11.02 7.82 15.14; Sn23 8.68 7.00 16.53; Ge27 8.04 9.64 14.11; Ge38 6.00 6.08 12.77; Ge39 10.05 6.11 12.54", "saddle 6": "Ge7 8.56 3.90 15.80; Ge11 8.08 5.72 14.16; Ge12 11.18 8.01 15.29; Sn23 8.61 8.00 15.39; Ge27 8.08 10.27 14.16; Ge38 6.01 5.97 12.81; Ge39 9.97 5.96 12.58", "the path's end": "Ge7 8.62 3.95 15.74; Ge11 8.07 5.78 14.12; Ge12 11.66 8.00 15.82; Sn23 9.02 8.00 15.12; Ge27 8.07 10.22 14.13; Ge38 5.99 5.99 12.79; Ge39 9.99 5.99 12.55"}, "notes_on_the_results": {"doubts": ["In at least one state a bare dimer is flat, with opposed spins, where the clean face's are buckled. ", "The single point of saddle 1, whose energy is the one used, lies 0.05 eV below the run that made its structure, so the two are probably in different electronic states.", "The single point of saddle 2 has a force of 0.22 eV/Å, where the run that made its structure had 0.03. That run had no spin, and the single point has moments.", "The single point of saddle 6, whose energy is the one used, lies 0.13 eV below the run that made its structure, so the two are probably in different electronic states."]}, "run_times": ["r²SCAN+rVV10 relaxation in our DFT code, with the learned potential PET-MAD choosing the steps, 6 runs (144 atoms): 75 to 133 s each on 16 vCPUs (AMD EPYC).", "r²SCAN+rVV10 single point in our DFT code, with a search for lower electronic states, 19 runs (144 atoms): 168 to 1,062 s each on 16 vCPUs (AMD EPYC, Intel Xeon).", "search for the step's paths with the learned potential PET-MAD and D3(BJ) (144 atoms): 5,692 s on 16 vCPUs (AMD EPYC).", "r²SCAN+rVV10 search for saddles and their ends in our DFT code, with the learned potential PET-MAD choosing the steps, 2 runs (144 atoms): 9,490 to 46,080 s each on 16 vCPUs (AMD EPYC).", "rev-vdW-DF2 single point in our DFT code, with a search for lower electronic states, 2 runs (144 atoms): 194 to 297 s each on 16 vCPUs (AMD EPYC, Intel Xeon).", "RPBE single point in our DFT code, with a search for lower electronic states, 2 runs (144 atoms): 118 to 205 s each on 16 vCPUs (AMD EPYC, Intel Xeon 6975P-C).", "HSE06-D3(BJ) single point in our DFT code, with a search for lower electronic states, 2 runs (144 atoms): 34 s each on one H100.", "rev-vdW-DF2 single points on 8 structures in our DFT code, with a search for lower electronic states (144 atoms): 1,668 s on 16 vCPUs (AMD EPYC).", "RPBE single points on 8 structures in our DFT code, with a search for lower electronic states (144 atoms): 4,778 s on 16 vCPUs (Intel Xeon).", "HSE06-D3(BJ) single points on 8 structures in our DFT code, with a search for lower electronic states (144 atoms): 8,163 s on 32 vCPUs (AMD EPYC).", "r²SCAN+rVV10 force constants by finite differences in our DFT code, 9 runs (144 atoms): 795 to 2,259 s each on 16 vCPUs (AMD EPYC, Intel Xeon)."]}